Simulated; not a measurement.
{"material": "amorphous SiO₂/largely crystalline HfO₂ with an oxide layer of 50% Ge and 50% Ti", "family": "dipole layers between amorphous silica and largely crystalline hafnia", "design": {"dopant": "Ge", "codopant": "Ti", "share": 50}, "added_cations_1e14_per_cm2": {"Ge": 3.63, "Ti": 3.63}, "method": "Learned potentials made this structure. NEP89 quenched the two films, and PET-MAD relaxed them, and then, with every mass set to 25 u, melted the middle of the stack at 5000 K, held it at 3200 K for 4.5 ps, cooled it to 1400 K in 9 ps and then to 100 K, and relaxed it. r²SCAN at 500 eV (PAW, Γ point, dipole correction) then relaxed it for up to 12 steps, towards 0.12 eV/Å. Atoms tagged 0 stayed where the potentials put them, and those tagged 2 moved as one body. The undoped stacks' and crystalline oxides' values were calculated beforehand in the DFT code, with the same PAW files. A threshold shift is the vacuum step of a blank, which is the same stack with a layer of HfO₂, less this stack's.", "check_against_measurements": "This method missed its check: for six elements, differences between mean shifts were 0.32 V off, where 0.25 was allowed and predicting no change gives 0.44. That supports a large change's direction, and not its size. The other quantities are unchecked. No measured shift was compared for Ge. Measured with Ti alone, in other stacks: about +0.25 V for 1 nm of its oxide (Maeng et al., Applied Physics Letters 96, 082905, 2010).", "limits": "There is no silicon channel, gate metal or fixed charge, and the layer was put at the interface by hand. The potentials have no explicit long-range electrostatics. PET-MAD's energies favour large dipoles more than r²SCAN's do, so it probably exaggerates differences between layers. The slab's free faces can set its gap. The melt's height is fixed by an assumed volume for each oxide, which the added thickness mostly repeats.", "note": "This is one small glass. Its step scatters from glass to glass by 0.6 to 1.2 V, depending on the layer, so only the mean of many is a prediction. A state's shares are as the DFT code divides it among the atoms, and another division would give other shares.", "zero_of_the_shifts": "The blank only adds HfO₂ to HfO₂, which should shift nothing, yet its vacuum step lies 0.26 ± 0.05 V from that of the stack with no layer, for an unknown cause. So the zero of these shifts is unsure by about that much, and those from the blank were mostly more negative than the measured ones. This layer's mean shift is negative from the blank and positive from the stack with no layer, so the calculation doesn't show which way it moves a threshold.", "threshold_shift_of_all_cells_V": {"mean": -0.12, "standard_error": 0.07, "cells": 124, "mean_from_the_stack_with_no_layer": 0.134}, "r2SCAN": {"vacuum_step_hafnia_less_silica_eV": -1.376, "slab_gap_eV": 2.696, "highest_filled_state_shares": {"Si": 0.0, "O": 0.96, "Hf": 0.04, "Ge": 0.0, "Ti": 0.0}, "lowest_empty_state_shares": {"Si": 0.0, "O": 0.21, "Hf": 0.03, "Ge": 0.01, "Ti": 0.75}, "threshold_shift_V": -0.02, "largest_force_left_eV_per_angstrom": 0.178, "dopants": {"Ge": {"effective_coordination_number": 4.36, "oxygen_bond_angstrom": 1.796, "share_of_its_oxygens_on_Si": 0.12, "share_of_its_oxygens_on_Hf": 0.88}, "Ti": {"effective_coordination_number": 4.6, "oxygen_bond_angstrom": 1.888, "share_of_its_oxygens_on_Si": 0.24, "share_of_its_oxygens_on_Hf": 0.71}}, "Si_O_Si_bridges": 44, "oxygens_on_one_Si": 8, "O_O_bonds": 0}, "structure_from_the_learned_potentials": {"cell_angstrom": [10.5, 10.5, 29.0], "elements": "Si O O Si O O O O O O O O O O Si O O O O Si O Si O Si O O O Si O O Si O Si Si O O O O O Si O O Si Si Si Si Si O O O O O O Si Si O O O Si Si Si Si O O O O O O Si Si O O O O Hf O O Hf Hf O O Hf O O O O O Hf Hf O O Hf Hf O O Hf O O O O O Hf O O O Hf Hf Hf O O Hf O O O Hf O O O O O O O O Hf O Hf Hf Hf Hf O O O O O O O O Hf Hf Hf Hf O O O O O Ge O Ge Ti Ti O O Ge O Ti O O Ge O O O O O Ti O O O", "tags": "100111110011010010000000101011011001100100010100000110010011110011111001221221222221111112221121211121212221121212221122112211212111221212221111111111111111111111111111", "positions_angstrom": [[4.951, 5.082, 9.927], [6.033, 1.217, 6.352], [3.886, 8.082, 8.668], [7.126, 4.895, 12.108], [1.792, 0.769, 13.945], [10.454, 7.398, 11.659], [10.343, 0.842, 9.336], [6.098, 4.395, 10.912], [4.447, 2.524, 8.078], [1.002, 2.716, 5.315], [7.952, 3.592, 12.661], [9.029, 1.664, 11.384], [8.086, 0.843, 8.037], [1.359, 8.03, 9.692], [3.244, 1.565, 8.608], [6.092, 9.52, 7.884], [0.374, 10.16, 15.98], [9.304, 9.105, 8.086], [6.905, 5.936, 6.08], [1.547, 9.244, 5.919], [5.449, 5.414, 8.331], [9.769, 4.477, 8.547], [0.288, 3.91, 7.447], [2.596, 6.413, 6.042], [6.771, 0.034, 12.312], [10.462, 9.365, 5.639], [8.461, 9.884, 10.439], [6.982, 0.121, 7.054], [3.997, 6.068, 13.372], [3.486, 4.304, 10.122], [2.14, 1.703, 5.93], [10.381, 4.95, 12.393], [4.211, 7.056, 12.111], [4.805, 9.402, 8.855], [7.857, 9.764, 5.986], [9.156, 3.213, 9.332], [2.696, 7.482, 11.788], [8.753, 5.523, 7.857], [1.642, 5.239, 5.444], [2.443, 10.033, 13.092], [5.622, 3.816, 6.179], [9.032, 7.354, 6.023], [8.516, 5.862, 6.293], [8.364, 0.228, 11.847], [4.952, 2.414, 6.528], [2.558, 3.143, 10.892], [9.152, 8.893, 6.451], [4.192, 6.049, 6.022], [2.104, 0.169, 5.378], [2.278, 7.878, 5.337], [9.487, 4.816, 5.432], [0.922, 2.992, 10.618], [3.029, 1.768, 10.17], [5.515, 5.344, 6.695], [2.284, 7.912, 8.419], [5.25, 9.637, 10.384], [2.138, 6.531, 7.597], [2.01, 1.713, 7.566], [9.053, 10.406, 9.0], [1.332, 8.155, 11.282], [9.816, 5.947, 11.245], [10.057, 2.186, 10.221], [3.814, 0.082, 8.446], [1.738, 9.137, 7.522], [10.325, 5.46, 9.774], [9.327, 10.369, 13.141], [4.797, 6.491, 10.718], [3.978, 10.42, 12.646], [5.349, 9.754, 11.991], [0.465, 4.179, 5.857], [3.65, 2.209, 5.58], [5.244, 8.234, 12.57], [7.298, 10.055, 23.619], [2.05, 3.044, 23.636], [6.924, 4.866, 19.439], [2.05, 10.049, 23.624], [4.494, 6.541, 23.685], [2.086, 8.272, 19.545], [5.923, 3.044, 22.145], [9.738, 3.048, 23.682], [7.298, 3.052, 23.612], [0.678, 10.05, 22.152], [9.739, 6.552, 23.676], [2.856, 3.133, 12.462], [1.021, 3.501, 19.803], [8.725, 8.195, 18.182], [0.825, 1.09, 18.171], [2.188, 0.712, 16.662], [7.688, 1.946, 16.582], [2.05, 6.552, 23.635], [4.494, 3.039, 23.68], [0.68, 3.051, 22.161], [4.511, 2.88, 17.104], [0.167, 2.549, 13.532], [10.063, 4.799, 21.867], [4.987, 7.036, 18.194], [2.086, 8.297, 21.672], [0.737, 9.711, 19.96], [5.819, 6.476, 19.978], [8.71, 1.744, 14.936], [7.335, 8.299, 21.667], [2.305, 2.854, 14.349], [10.061, 8.3, 21.861], [3.67, 0.995, 18.169], [2.089, 4.802, 21.679], [8.593, 8.3, 23.249], [3.342, 1.292, 23.258], [10.087, 10.004, 18.23], [6.698, 5.885, 17.689], [7.336, 4.807, 21.663], [0.446, 3.075, 17.919], [4.493, 10.042, 23.683], [0.167, 5.161, 17.313], [9.739, 10.05, 23.675], [8.589, 1.299, 23.246], [7.333, 1.3, 21.661], [9.206, 4.77, 14.944], [8.273, 10.316, 16.782], [10.062, 1.303, 21.862], [4.806, 1.293, 21.861], [3.157, 6.402, 18.915], [4.739, 4.077, 18.871], [4.812, 4.796, 21.87], [3.342, 8.291, 23.258], [8.779, 5.384, 19.418], [6.67, 5.656, 15.539], [8.59, 4.799, 23.25], [9.975, 6.598, 18.544], [5.924, 10.045, 22.15], [6.007, 1.231, 17.555], [2.135, 6.679, 16.028], [0.813, 6.66, 20.01], [2.086, 1.304, 21.673], [4.81, 8.293, 21.867], [8.757, 0.485, 19.369], [7.3, 6.551, 23.629], [5.932, 8.88, 17.554], [0.68, 6.55, 22.158], [5.929, 6.546, 22.155], [3.345, 4.793, 23.263], [2.845, 4.503, 19.534], [6.407, 3.546, 16.281], [2.564, 3.533, 17.778], [3.874, 4.026, 15.382], [2.216, 8.761, 14.1], [4.828, 6.378, 16.132], [4.99, 10.314, 18.395], [8.943, 2.772, 17.766], [9.494, 3.852, 13.433], [1.498, 8.426, 15.753], [0.309, 5.71, 15.511], [1.469, 9.694, 11.812], [3.6, 1.695, 15.642], [7.608, 8.702, 16.886], [6.576, 5.499, 13.54], [3.358, 5.718, 15.002], [2.828, 9.35, 16.619], [4.015, 8.855, 19.015], [7.318, 1.212, 19.863], [10.319, 7.391, 15.474], [1.62, 4.804, 14.511], [6.738, 2.855, 19.893], [7.458, 7.506, 15.656], [0.807, 8.256, 17.918], [10.192, 0.872, 14.419], [6.009, 10.484, 19.881], [0.987, 2.356, 15.956], [8.186, 5.941, 11.4]]}, "structure_after_r2SCAN": {"cell_angstrom": [10.5, 10.5, 29.0], "elements": "Si O O Si O O O O O O O O O O Si O O O O Si O Si O Si O O O Si O O Si O Si Si O O O O O Si O O Si Si Si Si Si O O O O O O Si Si O O O Si Si Si Si O O O O O O Si Si O O O O Hf O O Hf Hf O O Hf O O O O O Hf Hf O O Hf Hf O O Hf O O O O O Hf O O O Hf Hf Hf O O Hf O O O Hf O O O O O O O O Hf O Hf Hf Hf Hf O O O O O O O O Hf Hf Hf Hf O O O O O Ge O Ge Ti Ti O O Ge O Ti O O Ge O O O O O Ti O O O", "tags": "100111110011010010000000101011011001100100010100000110010011110011111001221221222221111112221121211121212221121212221122112211212111221212221111111111111111111111111111", "positions_angstrom": [[4.9, 5.096, 9.861], [6.033, 1.217, 6.352], [3.886, 8.082, 8.668], [7.078, 4.865, 11.89], [1.748, 0.802, 13.741], [10.487, 7.33, 11.684], [10.353, 0.841, 9.309], [6.024, 4.32, 10.761], [4.447, 2.524, 8.078], [1.002, 2.716, 5.315], [7.818, 3.523, 12.438], [9.055, 1.651, 11.359], [8.086, 0.843, 8.037], [1.3, 7.98, 9.649], [3.244, 1.565, 8.608], [6.092, 9.52, 7.884], [0.437, 10.191, 15.809], [9.304, 9.105, 8.086], [6.905, 5.936, 6.08], [1.547, 9.244, 5.919], [5.449, 5.414, 8.331], [9.769, 4.477, 8.547], [0.288, 3.91, 7.447], [2.596, 6.413, 6.042], [6.794, 0.055, 12.304], [10.462, 9.365, 5.639], [8.483, 9.874, 10.428], [6.982, 0.121, 7.054], [4.002, 6.06, 13.242], [3.401, 4.386, 10.008], [2.14, 1.703, 5.93], [10.154, 4.999, 12.592], [4.244, 7.089, 12.037], [4.805, 9.402, 8.855], [7.857, 9.764, 5.986], [9.132, 3.202, 9.303], [2.735, 7.508, 11.68], [8.753, 5.523, 7.857], [1.642, 5.239, 5.444], [2.46, 10.068, 12.942], [5.622, 3.816, 6.179], [9.032, 7.354, 6.023], [8.516, 5.862, 6.293], [8.381, 0.223, 11.82], [4.952, 2.414, 6.528], [2.532, 3.207, 10.796], [9.152, 8.893, 6.451], [4.192, 6.049, 6.022], [2.104, 0.169, 5.378], [2.278, 7.878, 5.337], [9.487, 4.816, 5.432], [0.9, 3.021, 10.572], [3.02, 1.804, 10.158], [5.515, 5.344, 6.695], [2.284, 7.912, 8.419], [5.298, 9.64, 10.36], [2.138, 6.531, 7.597], [2.01, 1.713, 7.566], [9.06, 10.408, 8.985], [1.325, 8.118, 11.231], [9.787, 5.899, 11.269], [10.055, 2.188, 10.178], [3.814, 0.082, 8.446], [1.738, 9.137, 7.522], [10.355, 5.392, 9.82], [9.357, 10.37, 13.109], [4.854, 6.504, 10.67], [3.991, 10.489, 12.533], [5.372, 9.786, 11.956], [0.465, 4.179, 5.857], [3.65, 2.209, 5.58], [5.241, 8.276, 12.546], [7.443, 10.006, 23.222], [2.195, 2.995, 23.239], [7.168, 4.841, 19.067], [2.195, 10.0, 23.227], [4.639, 6.492, 23.288], [2.245, 8.214, 19.152], [6.068, 2.995, 21.748], [9.883, 2.999, 23.285], [7.443, 3.002, 23.215], [0.822, 10.0, 21.756], [9.884, 6.502, 23.279], [2.896, 3.229, 12.343], [1.052, 3.491, 19.496], [8.838, 8.309, 17.664], [0.849, 1.165, 17.953], [2.256, 0.75, 16.491], [7.728, 2.012, 16.262], [2.195, 6.502, 23.238], [4.639, 2.99, 23.283], [0.825, 3.002, 21.764], [4.568, 2.896, 16.842], [0.222, 2.58, 13.338], [10.208, 4.75, 21.47], [5.186, 7.031, 17.871], [2.231, 8.248, 21.276], [0.868, 9.677, 19.599], [6.021, 6.412, 19.61], [8.746, 2.104, 14.54], [7.48, 8.25, 21.271], [2.306, 2.907, 14.178], [10.206, 8.251, 21.464], [3.798, 1.006, 17.905], [2.234, 4.752, 21.283], [8.738, 8.25, 22.853], [3.487, 1.243, 22.861], [10.216, 10.019, 17.968], [6.939, 5.87, 17.337], [7.481, 4.758, 21.266], [0.438, 3.129, 17.643], [4.638, 9.992, 23.286], [0.157, 5.167, 16.87], [9.884, 10.0, 23.278], [8.734, 1.25, 22.85], [7.478, 1.251, 21.264], [8.907, 4.79, 14.823], [8.251, 10.441, 16.061], [10.207, 1.253, 21.466], [4.951, 1.243, 21.464], [3.348, 6.43, 18.588], [4.771, 4.102, 18.515], [4.957, 4.746, 21.473], [3.487, 8.242, 22.861], [8.962, 5.505, 19.15], [6.869, 5.652, 15.224], [8.735, 4.75, 22.853], [10.076, 6.635, 18.087], [6.069, 9.996, 21.753], [6.16, 1.246, 17.378], [2.282, 6.755, 15.903], [0.98, 6.579, 19.561], [2.231, 1.255, 21.276], [4.955, 8.244, 21.47], [8.733, 0.53, 18.806], [7.444, 6.501, 23.232], [6.053, 8.912, 17.162], [0.825, 6.501, 21.761], [6.074, 6.496, 21.758], [3.49, 4.743, 22.866], [2.892, 4.541, 19.18], [6.395, 3.509, 15.961], [2.56, 3.527, 17.47], [3.884, 4.023, 15.195], [2.344, 8.82, 13.978], [4.961, 6.346, 15.908], [5.098, 10.278, 18.073], [8.9, 2.935, 17.487], [9.258, 3.601, 13.406], [1.598, 8.394, 15.596], [0.135, 5.671, 15.017], [1.46, 9.675, 11.706], [3.602, 1.693, 15.385], [7.696, 8.817, 16.38], [6.534, 5.528, 13.273], [3.441, 5.748, 14.896], [2.864, 9.388, 16.524], [4.186, 8.817, 18.709], [7.316, 1.21, 19.44], [10.396, 7.392, 15.152], [1.657, 4.858, 14.374], [6.777, 2.86, 19.559], [7.515, 7.553, 15.228], [0.883, 8.24, 17.596], [10.278, 0.909, 14.308], [6.114, 10.403, 19.557], [0.937, 2.319, 15.716], [8.154, 5.897, 11.199]]}, "run_times": ["melt and quench of 2 cells with the learned potential PET-MAD, 64 runs (168 atoms): 2,103 to 5,665 s each on 4 vCPUs (AMD EPYC, Intel Xeon).", "r²SCAN relaxation, 126 runs (168 atoms): 106 to 608 s each on 16 vCPUs (AMD EPYC, Intel Xeon).", "HSE06 single point, 4 runs (168 atoms): 455 to 755 s each on 16 vCPUs (AMD EPYC)."]}